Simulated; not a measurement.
{"formula": "ZrVRu", "space_group": "Imma", "property": "optical response and colour of a metal", "method": {"name": "r²SCAN", "program": "dft", "known_error": "In our tests on 21 metals, its reflectance near 633 nm missed the measured one by 4 percentage points in the median, but by 19 to 28 in copper, TiN and AuAl₂, and in an earlier test by 38 in VN."}, "notes": ["The spectrum is that of independent particles, without local fields or spin–orbit coupling. The free electrons' damping isn't calculated, but taken as 0.1 eV. The transitions between bands are smeared by 0.1 eV, and their lifetimes, which would smooth peaks and dips, are left out.", "A reflectance is a flat surface's at normal incidence, and the colour is that of its mirror reflection in daylight. They and ε are means over polarisations. The film is free-standing and has that mean ε, and the sunlight is AM1.5G. The sphere is far smaller than the wavelength, and a value for a range is a mean over photon energy.", "The lowest plasmon is taken as the first energy at which ε₁ rises through zero with an ε₂ under 2, or under 5 if that zero is sharp. The strongest peak of energy loss can lie far higher. Over 8 eV ε₁ often grazes zero, so the plasmon can be many eV wide, and another zero could have counted. Its energy hasn't been tested against measurement."], "structure": {"cell": {"a": 5.123, "b": 5.481, "c": 6.972}, "sites": [["Zr", "4e", 0, 0.25, 0.6287], ["V", "4c", 0.25, 0.25, 0.25], ["Ru", "4a", 0, 0, 0]], "relaxed_in": "r²SCAN", "starting_structure": "a calculated one from the Alexandria database"}, "values": {"unscreened_plasma_energy_of_free_electrons_eV": 4.0, "least_unscreened_plasma_energy_over_polarisations_eV": 3.78, "polarisation_of_plasmon_and_onset": "along a", "lowest_plasmon_eV": 10.34, "interband_onset_eV": null, "reflectance_percent": {"450 nm": 61, "550 nm": 61, "633 nm": 62, "650 nm": 62}, "permittivity_at_633_nm": {"ε1": 2.1, "ε2": 36}, "interband_ε2": {"0.5 eV": 45, "0.75 eV": 50, "1 eV": 41, "1.25 eV": 45, "1.5 eV": 45, "2 eV": 36, "3 eV": 21, "5 eV": 12}, "colour_CIELAB": {"L*": 83, "a*": 0, "b*": 1, "C*": 1}, "sunlight_absorbed_by_an_opaque_piece_percent": 37, "daylight_through_a_10_nm_film_percent": 13, "width_of_hyperbolic_range_eV": 0.0, "absorption_of_a_small_sphere_in_water_um2_per_um3": {"400 to 700 nm": 9.5, "700 to 1350 nm": 3.1}, "mean_interband_ε2_from_800_to_2500_nm": 45}, "ground_state": {"method": "r²SCAN", "program": "dft", "energy_above_hull_meV_per_atom": 55, "magnetic_order": "none"}, "notes_on_the_results": {"notes": ["The free electrons' plasma energy is 4.00 eV (4.3 along a, 3.8 along b and 3.9 along c). The plasmon is given for light polarised along a, where the crystal conducts best. That polarisation's ε₁ first rises through zero at 0.71 eV, but with an ε₂ of 47 that is too damped to count as a plasmon. The lowest zero that is sharp, or has little loss, is the plasmon at 10.34 eV.", "For light polarised along a, the ε₂ of the transitions between bands is already over 1 at 0.3 eV, the lowest energy that is looked at, so no onset is given. A clear window, in which it stays under 1 just above the plasmon, is looked for only where the plasmon lies under 5 eV.", "At 633 nm, by axis, ε is 6.1 + 36i along a, −1.5 + 33i along b and 1.6 + 39i along c. Depending on the polarisation, it reflects 61% along a, 62% along b and 63% along c, a contrast of 3 points by the unrounded values.", "The absorption of a small sphere of it in water has no strong, clear peak between 0.5 and 5 eV, but rises to 44 μm² per μm³ by 5 eV. The sphere's plasmon needs ε₁ near −3.5 and a small ε₂.", "From 1.90 eV to 2.20 eV, ε₁ is negative for one polarisation and positive for another, and that is the widest of several such stretches. But to count as hyperbolic it has to be larger in size than ε₂ in both, and no such range is 0.05 eV wide. Within that stretch it comes nearest at 2.06 eV, where ε is 3.3 + 37i along a, −2.5 + 30i along b and −1.5 + 38i along c."]}, "run_times": {"this_property": ["r²SCAN single point with independent-particle optics (6 atoms, 9×9×9 k-mesh, 103 bands, k·p interpolation between the k-points): 87 s on 4 vCPUs (AMD EPYC)."]}}